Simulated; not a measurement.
{"formula": "BaPbGeO4", "space_group": "P2_12_12_1", "property": "lattice thermal conductivity", "of": {"temperature_K": 600}, "method": {"name": "the phonons' Boltzmann equation with three-phonon, four-phonon and isotope scattering, and wave-like tunnelling between branches, on forces from r²SCAN", "program": "The DFT code, phono3py 4.13 and FourPhonon 1.3, with our own scripts for the force constants", "known_error": "In our test of r²SCAN near 300 K on 7 crystals with such strongly damped phonons, it was typically a factor of 1.4 from the measured value, and mostly too low."}, "notes": ["The crystal is taken as perfectly ordered, and any mixing of its elements on one kind of site, as in a solid solution, would usually lower the conductivity, and greatly if their masses differ widely.", "The conductivity is a mean over directions, for the perfect lattice as it is at 0 K, whether or not that survives to this temperature.", "The force constants were fitted to the forces in 70 randomly displaced supercells, with Born charges found by perturbation theory with r²SCAN.", "The strongest bonds set the cubic forces' share, which says little of a loosely held atom.", "The carriers' medians are weighted by the heat that each mode carries, and that of the free path needn't be the product of the other two. These medians follow whichever modes still carry the heat, so more scattering can raise them.", "Branches are counted from the lowest at each wavevector.", "The phonons' mesh has 175 wavevectors, and a listed mode's share of the heat is that of all its equivalent wavevectors together. The modes nearest Γ also stand for the longer waves that the mesh misses, so their shares, and those of the lowest frequencies, depend on the mesh. The four-phonon rates are sampled at random, so the lifetime and share of a mode that is scattered mostly that way can be far off.", "Tunnelling between branches is in the conductivity, and is left out of the shares of the heat and of the medians.", "Wavevectors q are in the reciprocal axes of the conventional cell.", "The vibrations are calculated without spin–orbit coupling, which can shift them with such heavy atoms.", "The remaining notes are on the crystal's structure and ground state.", "The gap in r²SCAN is typically 20 to 30% too narrow, by our tests.", "With spin–orbit coupling a gap in r²SCAN is usually too narrow, so it needn't be nearer the real one than the gap without."], "caution": "Some of these results are doubtful; see the notes after them.", "structure": {"cell": {"a": 6.23, "b": 7.69, "c": 10.209}, "sites": [["Ba", "4a", 0.0222, 0.2503, 0.2142], ["Pb", "4a", 0.0688, 0.4508, 0.5909], ["Ge", "4a", 0.0198, 0.958, 0.5902], ["O", "4a", 0.0636, 0.5496, 0.0603], ["O", "4a", 0.0885, 0.7388, 0.5553], ["O", "4a", 0.2, 0.4829, 0.801], ["O", "4a", 0.2434, 0.0482, 0.6662]], "relaxed_in": "r²SCAN", "starting_structure": "a calculated one from the Materials Project"}, "values": {"conductivity_W_per_m_K": 0.81, "conductivity_by_axis_W_per_m_K": {"a": 0.79, "b": 0.72, "c": 0.92}, "isotopically_pure_conductivity_W_per_m_K": 0.81, "conductivity_in_100_nm_grains_W_per_m_K": 0.73, "conductivity_by_axis_within_one_100_nm_grain_W_per_m_K": {"a": 0.72, "b": 0.66, "c": 0.82}, "frequency_below_which_heat_is_carried_in_100_nm_grains_cm-1": {"50%": 32, "90%": 202}, "percent_of_heat_by_the_lowest_three_branches_in_100_nm_grains": 68, "lattice_thermal_diffusivity_mm2_per_s": 0.36, "isochoric_heat_capacity_MJ_per_m3_K": 2.23, "heat_carriers": {"median_free_path_nm": 13, "median_speed_km_per_s": 1.7, "median_lifetime_ps": 6.5, "percent_of_heat_capacity_that_carries_half_the_heat": 0.35}, "frequency_below_which_heat_is_carried_cm-1": {"50%": 27, "90%": 137}, "percent_of_heat_by_frequency_cm-1": {"0 to 50": 77, "50 to 100": 10, "100 to 150": 3, "150 to 200": 1, "200 to 250": 1, "250 to 300": 0, "300 to 350": 1, "350 to 400": 2, "over 400": 4}, "percent_of_heat_by_branch": {"1": 27, "2": 26, "3": 21, "4": 3, "5": 1, "6": 1, "7 to 84": 22}, "modes_that_carry_the_most_heat": [{"branch": 3, "at": "q = (0, 0, 1/5)", "equivalent_wavevectors": 2, "frequency_cm-1": 27, "speed_km_per_s": 3.9, "lifetime_ps": 13, "percent_of_heat": 5.9}, {"branch": 3, "at": "q = (1/7, 0, 0)", "equivalent_wavevectors": 2, "frequency_cm-1": 27, "speed_km_per_s": 3.2, "lifetime_ps": 12, "percent_of_heat": 5.0}, {"branch": 2, "at": "q = (0, 1/5, 0)", "equivalent_wavevectors": 2, "frequency_cm-1": 19, "speed_km_per_s": 2.1, "lifetime_ps": 20, "percent_of_heat": 4.2}, {"branch": 1, "at": "q = (0, 0, 1/5)", "equivalent_wavevectors": 2, "frequency_cm-1": 14, "speed_km_per_s": 2.2, "lifetime_ps": 24, "percent_of_heat": 3.6}, {"branch": 3, "at": "q = (0, 1/5, 1/5)", "equivalent_wavevectors": 4, "frequency_cm-1": 38, "speed_km_per_s": 3.0, "lifetime_ps": 5.3, "percent_of_heat": 3.4}, {"branch": 2, "at": "q = (1/7, 0, 0)", "equivalent_wavevectors": 2, "frequency_cm-1": 17, "speed_km_per_s": 2.1, "lifetime_ps": 18, "percent_of_heat": 3.2}, {"branch": 1, "at": "q = (1/7, 0, 0)", "equivalent_wavevectors": 2, "frequency_cm-1": 16, "speed_km_per_s": 1.9, "lifetime_ps": 19, "percent_of_heat": 2.8}, {"branch": 2, "at": "q = (0, 0, 1/5)", "equivalent_wavevectors": 2, "frequency_cm-1": 15, "speed_km_per_s": 2.2, "lifetime_ps": 18, "percent_of_heat": 2.7}], "heat_capacity_weighted_anharmonic_linewidth_percent_of_frequency": 7.9, "cubic_forces_at_classical_thermal_displacements_percent_of_harmonic": 25, "four_phonon_percent_of_heat_carrying_phonons_scattering": 23, "tunnelling_percent_of_conductivity": 44}, "ground_state": {"method": "r²SCAN", "program": "dft", "energy_above_hull_meV_per_atom": 0, "magnetic_order": "none"}, "notes_on_the_results": {"notes": ["The conductivity would be 20% higher without four-phonon scattering, and unchanged in the relaxation-time approximation.", "Our own correction for the longest sound waves, which phono3py's mesh samples poorly, gives 12% of the conductivity.", "The grains' walls are taken to scatter every phonon. The conductivity in grains includes 0.35 W/(m K) of tunnelling, which was calculated again with the walls' scattering added to the modes' widths. The values by axis within one grain include tunnelling.", "Tunnelling isn't calculated again for the mean values without four-phonon scattering and with one isotope of each element, but is held at 0.35 W/(m K).", "By the fitted force constants, the lowest optical mode at Γ is 44 cm⁻¹, with 70% of its kinetic energy on Pb, 18% on Ba and 10% on O; and the lowest mode of the waves that double the cell, at q = (0, 0, 1/2), is 33 cm⁻¹, moving the atoms mostly along b, with 54% of its kinetic energy on Pb, 22% on Ba, 13% on Ge and 11% on O. Under 40 cm⁻¹ the fit can be off by tens of cm⁻¹, and can hide a weak instability. A mode can be low because its atoms are heavy, so these shares needn't show which atom is held most loosely.", "At 600 K its phonons are strongly damped. Heat then also shifts their frequencies, which is left out, and can change the value by a third or more.", "A separate calculation of its harmonic spectrum, by frozen waves, found no imaginary mode at its own wavevectors."]}, "run_times": {"this_property": ["Drawing of randomly displaced supercells: 3 s on 4 vCPUs (AMD EPYC).", "r²SCAN single point, 74 runs: from 8 s (84 atoms, 2 k-points) to 45 s (140 atoms, 6 k-points) on 16 vCPUs (AMD EPYC), summing to 23 min.", "r²SCAN DFPT permittivity and Born charges with their ground state (28 atoms, 24 k-points, further k-points of its own for the field's response): 30 s on 16 vCPUs (AMD EPYC).", "phono3py and FourPhonon, phonon Boltzmann transport with three-phonon scattering and randomly sampled four-phonon processes, after a fit of force constants to given forces (28 atoms, 175 three-phonon q-points): 8.4 min on 16 vCPUs (AMD EPYC).", "Together these used 8.4 vCPU-hours."]}}